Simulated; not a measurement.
{"formula": "Li2MnF5", "space_group": "C2/c", "property": "band gap", "method": {"name": "HSE06, without phonons or spin–orbit coupling", "program": "dft", "known_error": "In our tests on 44 magnetic insulators of 3d metals, HSE06 missed the measured gap, mostly an edge of absorption, by 0.7 eV on average, and was usually too wide."}, "notes": ["Whether the gap is direct is judged in the zone of the magnetic cell, which is twice as large as the crystal's primitive cell and folds its bands.", "Excitations within a partly filled d shell can absorb light far below this gap.", "The remaining notes are on the crystal's structure and ground state.", "r²SCAN+U can choose the wrong magnetic order, or give one to a crystal that really has none."], "values": {"band_gap_eV": 4.22, "gap_type": "indirect, but nearly direct", "least_direct_gap_eV": 4.23, "sizes_of_the_largest_moments_within_atomic_spheres_μB": {"Mn": 3.3}}, "structure": {"cell": {"a": 9.902, "b": 4.968, "c": 7.365, "beta": 112.19}, "sites": [["Li", "8f", 0.1334, 0.4908, 0.238], ["Mn", "4a", 0, 0, 0], ["F", "4e", 0, 0.7842, 0.25], ["F", "8f", 0.0852, 0.3123, 0.4531], ["F", "8f", 0.1804, 0.1485, 0.148]], "relaxed_in": "r²SCAN+U (U = 1.7 eV on Mn)", "starting_structure": "a measured one from the Crystallography Open Database"}, "ground_state": {"method": "r²SCAN+U", "program": "dft", "energy_above_hull_meV_per_atom": 0, "band_gap_eV": 2.35, "magnetic_order": "antiferromagnetic"}, "run_times": {"this_property": ["HSE06 single point with band energies (32 atoms, 24 k-points, bands at 5 k-points, spin-polarised): 77 s on 16 vCPUs (AMD EPYC)."]}}